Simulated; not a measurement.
{"formula": "BiMoO4", "space_group": "Pnc2", "property": "orbital make-up of the electronic states", "method": {"name": "r²SCAN+U (U = 2.7 eV on Mo), with Löwdin's projections of the states", "program": "our DFT code", "known_error": "In our tests on eleven compounds of Cr to Ni, VASP's U, which acts on other orbitals than our DFT code's, gave the d states 1 to 9 points more of the valence edge, in one made the lowest empty state another band's, and moved the d states' centre up by up to 0.4 eV and the anion's p down by up to 0.6 in the five where those were compared, while another choice of orbitals often changes a share by 10 to 60% of itself."}, "notes": ["Our DFT code projects the states on free atoms' orbitals, made orthogonal by Löwdin's method, and our own script averages over energy, so counts and shares are approximate.", "A shell's centre is the mean energy of the middle 80% of its filled states, over all its element's atoms, and its marks are the means around their 10% and 90% points. Its count includes its share of the bonds, so a formally empty shell has one too.", "What a shell has below the lowest energy that is counted, as in the 2s bands of N, O and F, is left out, so its count can be short.", "Energies are from the valence-band top, and states are counted down to −12 eV, or −17 for Bi 6s. A shell may have gaps between its marks, so its centre is a mean and needn't be a level. Weight in a distant band can pull a mark far out, and the centre too.", "The U lowers the filled states of the shell that it acts on and raises the empty ones, so these figures depend on its size.", "The shares of the highest filled and the lowest empty state are means over any states that are degenerate with them. Those within 0.3 eV can differ, since a flatter band nearby can outweigh that state.", "The rest of the states lies in shells that aren't named, such as most elements' outer s, or in no orbital, as between the atoms. Most metals' empty p shells aren't projected on, so their neighbours' counts and shares take in part of that weight.", "These states are calculated without spin–orbit coupling, which would split Bi 6p.", "The remaining notes are on the crystal's structure and ground state.", "The gap in r²SCAN+U may be too narrow, but a U on Mo or W can also open a gap in a crystal that is really a metal.", "r²SCAN+U can choose the wrong magnetic order, or give one to a crystal that really has none.", "A U can give moments to a compound with one d electron that really has none, as it does the metal SrVO₃, and VO₂, whose ions really pair."], "caution": "The crystal's structure or ground state is in some doubt; see the notes after the results.", "values": {"filled_shells": {"Bi 6s": {"electrons_per_atom": 1.8, "centre_eV": -9.28, "lower_mark_eV": -11.2, "upper_mark_eV": -2.2}, "Bi 6p": {"electrons_per_atom": 1.2, "centre_eV": -5.48, "lower_mark_eV": -7.1, "upper_mark_eV": -2.4}, "Mo 4d": {"electrons_per_atom": 3.5, "centre_eV": -5.01, "lower_mark_eV": -7.0, "upper_mark_eV": -1.1}, "O 2p": {"electrons_per_atom": 4.9, "centre_eV": -4.26, "lower_mark_eV": -6.8, "upper_mark_eV": -2.3}}, "shares_within_0.3_eV_of_the_valence_band_top_percent": {"O 2p": 43, "Mo 4d": 43, "Bi 6p": 7, "Bi 6s": 3, "the rest": 4}, "shares_within_0.3_eV_of_the_conduction_band_bottom_percent": {"Mo 4d": 60, "O 2p": 21, "Bi 6p": 12, "the rest": 7}, "shares_of_the_highest_filled_state_percent": {"Mo 4d": 45, "O 2p": 42, "Bi 6p": 6, "Bi 6s": 3, "the rest": 5}, "shares_of_the_lowest_empty_state_percent": {"Mo 4d": 61, "O 2p": 17, "Bi 6p": 15, "the rest": 7}}, "structure": {"cell": {"a": 5.202, "b": 5.437, "c": 5.565}, "sites": [["Bi", "2a", 0, 0, 0], ["Mo", "2b", 0.5, 0, 0.442], ["O", "4c", 0.2126, 0.1602, 0.3287], ["O", "4c", 0.3231, 0.7165, 0.1565]], "relaxed_in": "r²SCAN+U (U = 2.7 eV on Mo)", "starting_structure": "a calculated one from the Alexandria database"}, "ground_state": {"method": "r²SCAN+U", "program": "our DFT code", "energy_above_hull_meV_per_atom": 75, "magnetic_order": "antiferromagnetic"}, "notes_on_the_results": {"notes": ["The remaining notes are on the crystal's structure and ground state.", "In its magnetic order, a distortion strains the crystal by up to 0.2% and shifts atoms by up to 0.01 Å, which is averaged out in the structure that is given.", "The electrons with a U may settle in several states, and this is the lowest that a search found in this cell."]}, "run_times": {"this_property": ["Our DFT code, r²SCAN+U single point with density of states (24 atoms, 108 k-points, 550-point k-mesh for the density of states, spin-polarised): 2.5 min on 16 vCPUs (AMD EPYC)."]}}